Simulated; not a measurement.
{"formula": "Ba2AuSe", "space_group": "Cmcm", "property": "optical response and colour of a metal", "method": {"name": "r²SCAN+rVV10", "program": "dft", "known_error": "In our tests on 21 metals, its reflectance near 633 nm missed the measured one by 4 percentage points in the median, but by 19 to 28 in copper, TiN and AuAl₂, and in an earlier test by 38 in VN."}, "notes": ["The spectrum is that of independent particles, without local fields or spin–orbit coupling. The free electrons' damping isn't calculated, but taken as 0.1 eV. The transitions between bands are smeared by 0.1 eV, and their lifetimes, which would smooth peaks and dips, are left out.", "A reflectance is a flat surface's at normal incidence, and the colour is that of its mirror reflection in daylight. They and ε are means over polarisations. The film is free-standing and has that mean ε, and the sunlight is AM1.5G. The sphere is far smaller than the wavelength, and a value for a range is a mean over photon energy. The dip is the lowest clear local minimum from 390 to 750 nm, and its place is only rough.", "r²SCAN+rVV10 puts the filled d bands of Au too high, so any transitions from them begin too low, in a true metal by some tenths of an eV.", "The lowest plasmon is taken as the first energy at which ε₁ rises through zero with an ε₂ under 2, or under 5 if that zero is sharp. The strongest peak of energy loss can lie far higher. Over 8 eV ε₁ often grazes zero, so the plasmon can be many eV wide, and another zero could have counted. Its energy hasn't been tested against measurement."], "values": {"unscreened_plasma_energy_of_free_electrons_eV": 2.65, "least_unscreened_plasma_energy_over_polarisations_eV": 0.94, "polarisation_of_plasmon_and_onset": "along c", "lowest_plasmon_eV": 8.77, "interband_onset_eV": null, "reflectance_percent": {"450 nm": 24, "550 nm": 17, "633 nm": 14, "650 nm": 14}, "permittivity_at_633_nm": {"ε1": 4.2, "ε2": 2.0}, "dip_in_reflectance": {"wavelength_nm": 650, "reflectance_percent": 14}, "interband_ε2": {"0.5 eV": 7.4, "0.75 eV": 6.9, "1 eV": 4.6, "1.25 eV": 4.8, "1.5 eV": 3.2, "2 eV": 2.1, "3 eV": 5.1, "5 eV": 5.0}, "colour_CIELAB": {"L*": 49, "a*": 0, "b*": -11, "C*": 11}, "sunlight_absorbed_by_an_opaque_piece_percent": 68, "daylight_through_a_10_nm_film_percent": 72, "width_of_hyperbolic_range_eV": 0.46, "absorption_of_a_small_sphere_in_water_um2_per_um3": {"400 to 700 nm": 10, "700 to 1350 nm": 18}, "mean_interband_ε2_from_800_to_2500_nm": 5.4}, "structure": {"cell": {"a": 4.559, "b": 25.678, "c": 4.761}, "sites": [["Ba", "4c", 0, 0.0632, 0.25], ["Ba", "4c", 0, 0.3157, 0.25], ["Au", "4c", 0, 0.4629, 0.25], ["Se", "4c", 0, 0.1891, 0.25]], "relaxed_in": "r²SCAN+rVV10", "starting_structure": "a calculated one from the Alexandria database"}, "ground_state": {"method": "r²SCAN+rVV10", "program": "dft", "energy_above_hull_meV_per_atom": 56, "magnetic_order": "none"}, "notes_on_the_results": {"notes": ["The free electrons' plasma energy is 2.65 eV (2.9 along a, 0.9 along b and 3.4 along c). The plasmon is given for light polarised along c, where the crystal conducts best. That polarisation's ε₁ first rises through zero at 1.68 eV, but with an ε₂ of 2.3 that is too damped to count as a plasmon. With such a loss a zero counts only if its width is under a fifth of its energy, and this one's width is 0.65 eV. The lowest zero that is sharp, or has little loss, is the plasmon at 8.77 eV. By axis, the lowest plasmons are: 1.81 eV along a, none under 8 eV (a zero at 0.38 eV is too damped) along b and none under 8 eV (a zero at 1.68 eV is too damped) along c.", "Up to 8 eV, the mean ε₂ of the transitions between bands has a local peak of 5.7 at 3.9 eV. For light polarised along c, the ε₂ of the transitions between bands is already over 1 at 0.3 eV, the lowest energy that is looked at, so no onset is given. A clear window, in which it stays under 1 just above the plasmon, is looked for only where the plasmon lies under 5 eV.", "At 633 nm, by axis, ε is 1.1 + 1.5i along a, 8.4 + 3.2i along b and 3.1 + 1.2i along c. Depending on the polarisation, it reflects 8% along a, 26% along b and 9% along c, a contrast of 18 points.", "Between 0.5 and 5 eV, a small sphere of it in water absorbs with its most prominent peak at 1.48 eV, where its cross-section for each volume is 24 μm² per μm³ and ε is −2.4 + 3.8i for the polarisation that absorbs most. By 5 eV that cross-section has risen further, to 43. The sphere's plasmon needs ε₁ near −3.5 and a small ε₂.", "From 0.76 eV to 1.22 eV the crystal is hyperbolic: ε₁ is negative for one polarisation and positive for another, and in both larger in size than ε₂. The loss matters least at 1.07 eV, where ε is −2.2 + 9.4i along a, 6.6 + 3.6i along b and −6.7 + 3.6i along c. Its lower end is set by the positive ε₁, and just beyond it ε is 4.6 + 4.8i along b. Its upper end is set by the negative ε₁, and just beyond it ε is −3.2 + 3.4i along c."]}, "run_times": {"this_property": ["r²SCAN+rVV10 single point with independent-particle optics (8 atoms, 240 k-points, 150 bands, k·p interpolation between the k-points): 84 s on 4 vCPUs (AMD EPYC)."]}}